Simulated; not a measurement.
{"formula": "C6H6ClNO2", "space_group": "P2_1/m", "property": "phonon spectrum", "method": {"name": "harmonic phonons by finite displacements in r²SCAN+rVV10", "program": "The DFT code for the forces and phonopy 4.13 for the interpolation, with our own scripts for the force constants and sums", "known_error": "In our tests of r²SCAN on insulators without moments, the highest optical frequency at Γ, without any longitudinal shift, was typically 1.3% from the measured one (91 crystals) and the entropy at 298 K 1.2% (62), with nine in ten within about 6 and 4%, but one soft polar mode was 30% too low."}, "notes": ["The force constants are from frozen waves at 8 distinct wavevectors, on a superlattice that is at least 12 Å across.", "The LO–TO splitting is from Born charges and ε∞ found by perturbation theory with r²SCAN.", "The optical frequencies at Γ are without the shift of the longitudinal modes.", "The sums over the modes are given whether or not the crystal survives to each temperature, and leave out anharmonicity and thermal expansion.", "The low modes, which move whole molecules or free atoms against one another, weren't tested against measurement.", "An instability between the calculated wavevectors could be missed, as could a weak one to a uniform strain.", "The Debye temperature is that of a Debye spectrum with the same mean frequency, and can lie far from the usual one, which rests on the sound waves.", "The dispersion's lines are in the reciprocal axes of the conventional cell, and run from Γ up to the wave that doubles the primitive cell. A point with * is interpolated, which is least sure for the lowest branches, and can make a real mode imaginary. At ζ = 0 the longitudinal modes have their shift for that direction. Only the lowest and the highest modes are listed, and … stands for the rest.", "A negative frequency is an imaginary one.", "Wavevectors q are in the reciprocal axes of the conventional cell.", "The remaining notes are on the crystal's structure and ground state.", "In a crystal of molecules, the gap in r²SCAN+rVV10 was typically 35 to 45% narrower than by G₀W₀ in our tests."], "caution": "Some of these results are doubtful; see the notes after them.", "values": {"has_imaginary_modes": null, "highest_frequency_cm-1": 3320, "optical_frequencies_at_gamma_cm-1": [18, 32, 41, 44, 64, 74, 79, 92, 118, 119, 120, 133, 136, 164, 171, 176, 179, 181, 194, 263, 264, 394, 396, 415, 416, 429, 434, 530, 531, 636, 636, 678, 679, 685, 690, 744, 753, 814, 815, 851, 851, 913, 923, 946, 948, 996, 1005, 1040, 1040, 1048, 1053, 1059, 1061, 1062, 1064, 1124, 1124, 1158, 1159, 1194, 1196, 1239, 1243, 1298, 1307, 1341, 1342, 1376, 1378, 1434, 1442, 1487, 1488, 1552, 1553, 1625, 1627, 1667, 1667, 1719, 1728, 2635, 2650, 3128, 3130, 3187, 3188, 3224, 3224, 3227, 3228, 3292, 3296], "highest_longitudinal_frequency_at_gamma_cm-1": 3320, "frequencies_at_zone_boundary_cm-1": {"q = (0, 1/2, 0)": [6, 6, 21, 21, 56, 56, 67, 67, 93, 93, 117, 117, 129, 129, 134, 134, 148, 148, 178, 178, 187, 187, 263, 263, 396, 396, 416, 416, 432, 432, 531, 531, 636, 636, 679, 679, 690, 690, 753, 753, 815, 815, 852, 852, 918, 918, 951, 951, 1001, 1001, 1040, 1040, 1051, 1051, 1060, 1060, 1064, 1064, 1124, 1124, 1158, 1158, 1195, 1195, 1240, 1240, 1302, 1302, 1342, 1342, 1377, 1377, 1438, 1438, 1487, 1487, 1552, 1552, 1626, 1626, 1667, 1667, 1723, 1723, 2641, 2641, 3130, 3130, 3187, 3187, 3224, 3224, 3227, 3227, 3293, 3293], "q = (1/2, 0, 0)": [14, 18, 54, 57, 57, 59, 72, 85, 88, 98, 101, 109, 114, 115, 128, 134, 165, 166, 167, 172, 184, 195, 267, 270, 388, 391, 416, 417, 429, 431, 530, 531, 633, 634, 678, 678, 685, 690, 746, 750, 812, 816, 850, 851, 918, 932, 946, 948, 996, 1002, 1038, 1038, 1047, 1052, 1058, 1062, 1062, 1063, 1132, 1137, 1160, 1164, 1193, 1196, 1240, 1248, 1295, 1316, 1342, 1343, 1376, 1377, 1435, 1438, 1492, 1494, 1555, 1555, 1626, 1627, 1666, 1667, 1722, 1736, 2655, 2660, 3129, 3130, 3187, 3188, 3225, 3225, 3227, 3227, 3292, 3301], "q = (0, 0, 1/2)": [25, 31, 48, 49, 54, 67, 72, 72, 86, 87, 98, 120, 120, 122, 133, 148, 165, 167, 175, 175, 195, 195, 280, 282, 390, 396, 408, 409, 434, 438, 524, 525, 636, 638, 678, 679, 686, 688, 746, 747, 811, 814, 847, 855, 911, 922, 947, 949, 998, 1005, 1039, 1041, 1049, 1053, 1058, 1061, 1061, 1062, 1122, 1123, 1161, 1162, 1196, 1197, 1248, 1253, 1287, 1293, 1343, 1344, 1379, 1382, 1434, 1442, 1486, 1487, 1556, 1557, 1630, 1631, 1666, 1667, 1718, 1731, 2664, 2672, 3129, 3131, 3187, 3188, 3224, 3224, 3227, 3228, 3296, 3316], "q = (1/2, 0, 1/2)": [30, 38, 43, 46, 54, 59, 64, 69, 72, 78, 103, 105, 112, 120, 147, 151, 167, 168, 184, 184, 193, 200, 280, 283, 388, 388, 410, 410, 433, 435, 523, 524, 634, 635, 678, 678, 686, 687, 744, 748, 812, 812, 846, 852, 916, 934, 947, 949, 996, 1003, 1038, 1038, 1047, 1051, 1058, 1060, 1061, 1063, 1132, 1132, 1164, 1166, 1203, 1203, 1244, 1250, 1285, 1298, 1344, 1346, 1377, 1379, 1431, 1439, 1486, 1487, 1558, 1563, 1630, 1630, 1666, 1666, 1723, 1730, 2660, 2661, 3128, 3130, 3187, 3188, 3225, 3225, 3227, 3227, 3298, 3305], "q = (1/2, 1/2, 1/2)": [40, 40, 62, 62, 68, 68, 74, 74, 91, 91, 103, 103, 126, 126, 144, 144, 152, 152, 184, 184, 197, 197, 281, 281, 389, 389, 409, 409, 434, 434, 523, 523, 634, 634, 677, 677, 688, 688, 746, 746, 811, 811, 850, 850, 926, 926, 950, 950, 1000, 1000, 1038, 1038, 1049, 1049, 1060, 1060, 1061, 1061, 1132, 1132, 1165, 1165, 1203, 1203, 1247, 1247, 1288, 1288, 1344, 1344, 1378, 1378, 1434, 1434, 1486, 1486, 1560, 1560, 1630, 1630, 1666, 1666, 1723, 1723, 2652, 2652, 3129, 3129, 3187, 3187, 3225, 3225, 3227, 3227, 3300, 3300], "q = (0, 1/2, 1/2)": [41, 41, 62, 62, 70, 70, 86, 86, 92, 92, 118, 118, 124, 124, 140, 140, 145, 145, 173, 173, 196, 196, 279, 279, 395, 395, 408, 408, 436, 436, 524, 524, 637, 637, 678, 678, 689, 689, 748, 748, 812, 812, 851, 851, 917, 917, 951, 951, 1003, 1003, 1040, 1040, 1051, 1051, 1060, 1060, 1062, 1062, 1123, 1123, 1162, 1162, 1197, 1197, 1250, 1250, 1288, 1288, 1343, 1343, 1380, 1380, 1437, 1437, 1486, 1486, 1556, 1556, 1630, 1630, 1666, 1666, 1721, 1721, 2658, 2658, 3130, 3130, 3187, 3187, 3224, 3224, 3227, 3227, 3302, 3302], "q = (1/2, 1/2, 0)": [52, 52, 59, 59, 75, 75, 85, 85, 94, 94, 107, 107, 128, 128, 129, 129, 150, 150, 168, 168, 188, 188, 267, 267, 390, 390, 416, 416, 430, 430, 531, 531, 634, 634, 678, 678, 689, 689, 749, 749, 814, 814, 851, 851, 926, 926, 950, 950, 1000, 1000, 1038, 1038, 1050, 1050, 1061, 1061, 1062, 1062, 1134, 1134, 1161, 1161, 1194, 1194, 1244, 1244, 1302, 1302, 1342, 1342, 1377, 1377, 1435, 1435, 1492, 1492, 1555, 1555, 1626, 1626, 1666, 1666, 1725, 1725, 2649, 2649, 3130, 3130, 3187, 3187, 3225, 3225, 3227, 3227, 3294, 3294]}, "dispersion_cm-1": {"(ζ, 0, 0)": {"ζ = 0": [0, 0, 0, 18, 32, 41, 44, 64, 74, 79, 92, 119, 120, 131, 133, 136, 164, "…", 3225, 3227, 3228, 3292, 3302], "ζ = 1/4*": [6, 29, 35, 45, 53, 54, 60, 62, 73, 89, 97, 116, 118, 125, 130, "…", 3225, 3227, 3228, 3292, 3302], "ζ = 1/2": [14, 18, 54, 57, 57, 59, 72, 85, 88, 98, 101, 109, 114, 115, 128, "…", 3225, 3227, 3227, 3293, 3301]}, "(0, ζ, 0)": {"ζ = 0": [0, 0, 0, 18, 32, 43, 44, 65, 74, 80, 92, 118, 119, 120, 133, 136, 171, "…", 3224, 3227, 3228, 3292, 3296], "ζ = 1/4*": [-2, 11, 13, 28, 44, 53, 53, 72, 76, 96, 102, 116, 118, 119, 134, "…", 3224, 3227, 3228, 3292, 3295], "ζ = 1/2": [6, 6, 21, 21, 56, 56, 67, 67, 93, 93, 117, 117, 129, 129, 134, 134, 148, 148, 178, 178, 187, 187, 263, 263, 396, 396, 416, 416, 432, 432, "…", 3130, 3130, 3187, 3187, 3224, 3224, 3227, 3227, 3293, 3293]}, "(0, 0, ζ)": {"ζ = 0": [0, 0, 0, 18, 32, 41, 44, 64, 74, 79, 92, 119, 120, 124, 133, 136, 164, "…", 3224, 3227, 3228, 3292, 3317], "ζ = 1/4*": [10, 36, 43, 44, 46, 55, 58, 75, 78, 82, 96, 121, 121, 125, 126, "…", 3224, 3227, 3228, 3294, 3317], "ζ = 1/2": [25, 31, 48, 49, 54, 67, 71, 72, 86, 87, 98, 120, 120, 122, 133, "…", 3224, 3227, 3228, 3296, 3316]}}, "density_of_states": {"bin_width_cm-1": 200, "percent_of_modes": [23, 4, 6, 8, 9, 15, 9, 6, 6, 0, 0, 0, 0, 2, 0, 4, 6]}, "mean_frequency_cm-1": 1077, "mean_frequency_by_element_cm-1": {"C": 882, "H": 1670, "O": 492, "N": 811, "Cl": 131}, "debye_temperature_of_the_mean_frequency_K": 2067, "widest_gap_cm-1": 885, "branch_groups": [{"branches": 22, "range_cm-1": [0, 200], "kinetic_energy_percent": {"C": 37, "Cl": 26, "O": 24}}, {"branches": 2, "range_cm-1": [263, 283], "kinetic_energy_percent": {"O": 49, "C": 32}}, {"branches": 2, "range_cm-1": [387, 396], "kinetic_energy_percent": {"C": 58, "H": 26, "N": 15}}, {"branches": 2, "range_cm-1": [408, 417], "kinetic_energy_percent": {"O": 50, "C": 36}}, {"branches": 2, "range_cm-1": [429, 438], "kinetic_energy_percent": {"C": 65, "H": 17, "N": 15}}, {"branches": 2, "range_cm-1": [523, 537], "kinetic_energy_percent": {"O": 56, "C": 35}}, {"branches": 2, "range_cm-1": [633, 638], "kinetic_energy_percent": {"C": 62, "N": 28}}, {"branches": 4, "range_cm-1": [677, 691], "kinetic_energy_percent": {"C": 53, "H": 19, "O": 17, "N": 11}}, {"branches": 2, "range_cm-1": [744, 753], "kinetic_energy_percent": {"C": 61, "H": 31}}, {"branches": 2, "range_cm-1": [811, 816], "kinetic_energy_percent": {"C": 44, "O": 33, "H": 12, "N": 11}}, {"branches": 2, "range_cm-1": [846, 855], "kinetic_energy_percent": {"H": 55, "C": 43}}, {"branches": 2, "range_cm-1": [911, 934], "kinetic_energy_percent": {"H": 76, "C": 22}}, {"branches": 2, "range_cm-1": [946, 953], "kinetic_energy_percent": {"H": 92}}, {"branches": 2, "range_cm-1": [996, 1006], "kinetic_energy_percent": {"H": 74, "C": 23}}, {"branches": 8, "range_cm-1": [1038, 1064], "kinetic_energy_percent": {"H": 53, "C": 40}}, {"branches": 2, "range_cm-1": [1122, 1137], "kinetic_energy_percent": {"H": 63, "C": 33}}, {"branches": 2, "range_cm-1": [1158, 1166], "kinetic_energy_percent": {"C": 53, "O": 24, "H": 18}}, {"branches": 2, "range_cm-1": [1193, 1203], "kinetic_energy_percent": {"H": 84, "C": 16}}, {"branches": 2, "range_cm-1": [1239, 1253], "kinetic_energy_percent": {"H": 82}}, {"branches": 2, "range_cm-1": [1285, 1325], "kinetic_energy_percent": {"H": 44, "C": 36, "O": 18}}, {"branches": 2, "range_cm-1": [1341, 1346], "kinetic_energy_percent": {"H": 66, "C": 32}}, {"branches": 2, "range_cm-1": [1376, 1382], "kinetic_energy_percent": {"C": 76, "N": 16}}, {"branches": 2, "range_cm-1": [1431, 1442], "kinetic_energy_percent": {"H": 51, "C": 39}}, {"branches": 2, "range_cm-1": [1486, 1494], "kinetic_energy_percent": {"C": 57, "H": 38}}, {"branches": 2, "range_cm-1": [1552, 1563], "kinetic_energy_percent": {"C": 48, "H": 40, "N": 12}}, {"branches": 2, "range_cm-1": [1625, 1631], "kinetic_energy_percent": {"C": 67, "N": 20, "H": 11}}, {"branches": 2, "range_cm-1": [1665, 1669], "kinetic_energy_percent": {"C": 81, "H": 11}}, {"branches": 2, "range_cm-1": [1717, 1750], "kinetic_energy_percent": {"C": 65, "O": 29}}, {"branches": 2, "range_cm-1": [2635, 2713], "kinetic_energy_percent": {"H": 93}}, {"branches": 2, "range_cm-1": [3128, 3131], "kinetic_energy_percent": {"H": 91}}, {"branches": 2, "range_cm-1": [3187, 3188], "kinetic_energy_percent": {"H": 91}}, {"branches": 4, "range_cm-1": [3224, 3228], "kinetic_energy_percent": {"H": 91}}, {"branches": 2, "range_cm-1": [3292, 3320], "kinetic_energy_percent": {"H": 93}}], "zero_point_energy_meV_per_atom": 200.3, "vibrational_free_energy_meV_per_atom": {"50 K": 200, "100 K": 198, "200 K": 191, "298 K": 181, "600 K": 128, "1000 K": 21}, "vibrational_entropy_J_per_K_mol_atoms": {"50 K": 1.9, "100 K": 4.6, "200 K": 8.8, "298 K": 12.2, "600 K": 21.1, "1000 K": 30.2}, "isochoric_heat_capacity_J_per_K_mol_atoms": {"50 K": 2.9, "100 K": 4.9, "200 K": 7.4, "298 K": 9.8, "600 K": 15.7, "1000 K": 19.7}, "isochoric_specific_heat_at_298_K_J_per_g_K": 0.979, "mean_on_site_force_constant_N_per_m": {"C": 834, "H": 226, "O": 487, "N": 902, "Cl": 45}, "rms_displacement_along_one_axis_at_298_K_Å": null, "rms_displacement_along_one_axis_at_0_K_Å": null, "rms_displacement_by_axis_at_298_K_Å": null}, "structure": {"cell": {"a": 7.116, "b": 6.402, "c": 7.456, "beta": 99.59}, "sites": [["C", "2e", 0.0273, 0.25, 0.2631], ["C", "2e", 0.6359, 0.25, 0.2161], ["C", "2e", 0.6415, 0.25, 0.552], ["C", "2e", 0.7387, 0.25, 0.3907], ["C", "2e", 0.9181, 0.25, 0.0917], ["C", "2e", 0.9373, 0.25, 0.4145], ["H", "2e", 0.1809, 0.25, 0.277], ["H", "2e", 0.3987, 0.25, 0.6308], ["H", "2e", 0.4822, 0.25, 0.183], ["H", "2e", 0.6495, 0.25, 0.9455], ["H", "2e", 0.9777, 0.25, 0.9671], ["H", "2e", 1.0186, 0.25, 0.5517], ["O", "2e", 0.4538, 0.25, 0.5121], ["O", "2e", 0.7314, 0.25, 0.7063], ["N", "2e", 0.7279, 0.25, 0.0746], ["Cl", "2e", 0.2933, 0.25, 0.8457]], "relaxed_in": "r²SCAN+rVV10", "starting_structure": "a measured one from the Crystallography Open Database"}, "ground_state": {"method": "r²SCAN+rVV10", "program": "dft", "energy_above_hull_meV_per_atom": 196, "magnetic_order": "none"}, "notes_on_the_results": {"notes": ["The mode of 6 cm⁻¹ at q = (0, 1/2, 0) is within the calculation's noise of zero, and so might be imaginary.", "The zone's boundary is listed only where a wave doubles the cell. The softest mode there has 45% of its kinetic energy on C, 22% on Cl and 21% on O, and moves the atoms mostly along a.", "A mode at Γ or on the zone's boundary is too soft, beside the calculation's noise, to be sure of its frequency or that it's real, so the displacements are unsettled and may be far off, and the sums at 50 to 200 K are less sure than the rest.", "The remaining notes are on the crystal's structure and ground state.", "Its volume ends 5% smaller than in the measured structure from which it began. The calculation leaves out thermal and zero-point expansion."]}, "run_times": {"this_property": ["r²SCAN+rVV10 single point, 257 runs: from 6 s (32 atoms, 64 k-points) to 38 s (64 atoms, 32 k-points) on 16 vCPUs, summing to 68 min.", "r²SCAN DFPT permittivity and Born charges with their ground state (32 atoms, 48 k-points, further k-points of its own for the field's response): 15 s on 16 vCPUs (AMD EPYC).", "phonopy, phonon spectrum and thermal properties from given force constants (32 atoms): 14 s on 4 vCPUs (AMD EPYC).", "phonopy, phonon density of states from given force constants (32 atoms): 6 s on 4 vCPUs (AMD EPYC).", "phonopy, phonon dispersion from given force constants (32 atoms): 2 s on 4 vCPUs (AMD EPYC).", "Together these used 18 vCPU-hours."]}}